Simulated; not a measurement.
{"formula": "C8H12BrN3O3S", "space_group": "P2_1", "property": "band gap", "method": {"name": "HSE06, without phonons or spin–orbit coupling, but for the values that name the coupling", "program": "dft", "known_error": ""}, "notes": ["Coordinates of k are in the reciprocal axes of the conventional cell."], "structure": {"cell": {"a": 5.515, "b": 12.191, "c": 8.327, "beta": 104.14}, "sites": [["C", "2a", 0.0034, 0, 0.1725], ["C", "2a", 0.0261, 0.228, 0.1352], ["C", "2a", 0.1009, 0.4895, 0.4781], ["C", "2a", 0.1217, 0.6815, 0.7753], ["C", "2a", 0.1695, 0.158, 0.0596], ["C", "2a", 0.2764, 0.5203, 0.6437], ["C", "2a", 0.3949, 0.6356, 0.4473], ["C", "2a", 0.4793, 0.7532, 0.4405], ["H", "2a", 0.0334, 0.3158, 0.1203], ["H", "2a", 0.0784, 0.9581, 0.5099], ["H", "2a", 0.1907, 0.4294, 0.4142], ["H", "2a", 0.2425, 0.7301, 0.7189], ["H", "2a", 0.2386, -0.0037, 0.0147], ["H", "2a", 0.2751, 0.8183, 0.2365], ["H", "2a", 0.3504, 0.2747, 0.9618], ["H", "2a", 0.3699, 0.4484, 0.7091], ["H", "2a", 0.3199, 0.2565, 0.5025], ["H", "2a", 0.3836, 0.8077, 0.51], ["H", "2a", 0.414, 0.1393, 0.9147], ["H", "2a", 0.4906, 0.5832, 0.3753], ["O", "2a", 0.0029, 0.9005, 0.1957], ["O", "2a", 0.4531, 0.5958, 0.6159], ["O", "2a", 0.4414, 0.7857, 0.2729], ["N", "2a", 0.1325, 0.5712, 0.7548], ["N", "2a", 0.1408, 0.048, 0.0755], ["N", "2a", 0.3265, 0.1929, 0.9753], ["S", "2a", 0.0615, 0.6168, 0.3646], ["Br", "2a", 0.4824, 0.9388, 0.8545]], "relaxed_in": "r²SCAN+rVV10", "starting_structure": "a measured one from the Crystallography Open Database"}, "values": {"band_gap_eV": 3.89, "gap_type": "indirect", "valence_top_at": "zone-boundary point k = (0.5, 0, −0.5)", "conduction_bottom_at": "zone-boundary point k = (0.5, 0, 0)", "least_direct_gap_eV": 3.93, "least_direct_gap_at": "zone-boundary point k = (0.5, 0, −0.5)", "band_gap_with_spin_orbit_eV": 3.88}, "ground_state": {"method": "r²SCAN+rVV10", "program": "dft", "energy_above_hull_meV_per_atom": 202, "band_gap_eV": 3.0, "magnetic_order": "none"}, "notes_on_the_results": {"notes": ["The gap with spin–orbit coupling is HSE06's, less the 0.01 eV that the coupling takes from the gap in r²SCAN on this structure."]}, "run_times": {"this_property": ["HSE06 single point with band energies (56 atoms, 12 k-points, bands at 6 k-points): 73 s on 16 vCPUs (Intel Xeon).", "r²SCAN single point, 2 runs (56 atoms): 7 s (24 k-points) and 29 s (90 k-points) on 16 vCPUs.", "r²SCAN single point with band energies, 3 runs (56 atoms, 24 k-points): from 17 s (bands at 10 k-points) to 36 s (bands at 37 k-points) on 16 vCPUs, summing to 81 s.", "r²SCAN+SOC single point with band energies (56 atoms, 24 k-points, with a search for the band edges over many further k-points): 1.7 min on 16 vCPUs (AMD EPYC).", "Together these used 78 vCPU-minutes.", "Of these, the runs added for a study of the band edges with spin–orbit coupling (methods run: r²SCAN, r²SCAN+SOC) used 59 vCPU-minutes.", "A calculation may also rest on runs that weren't added for it."]}}